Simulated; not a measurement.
{"formula": "LiAgGaF5", "space_group": "C2/c", "property": "spin–orbit splittings at the band edges", "method": {"name": "r²SCAN with spin–orbit coupling", "program": "dft", "known_error": "In our tests on 11 semiconductors with no atom heavier than tellurium, r²SCAN's split-off energies were typically 5% under the measured ones (in Carrier and Wei, arXiv:cond-mat/0403409), while its gaps are usually too narrow, and its spin splittings have had only one test against measurement (Sakano et al., arXiv:1205.3005)."}, "notes": ["The bands, and so the gap, were made self-consistent with spin–orbit coupling, with no atom moved.", "The crystal has an inversion, which with time reversal keeps every level twofold, so no band's spins are split.", "The remaining notes are on the crystal's structure and ground state.", "r²SCAN puts Cu's and Ag's filled d levels too high, so such a compound's gap is typically 1 to 2 eV too narrow, and can close."], "values": {"r²SCAN_gap_without_the_coupling_eV": 3.07, "r²SCAN_gap_with_the_coupling_eV": 2.97, "valence_top_at": "Γ", "conduction_bottom_at": "Γ", "valence_spin_splitting_meV": 0, "valence_spin_splitting_coefficient_α_eV_Å": 0, "conduction_spin_splitting_meV": 0, "conduction_spin_splitting_coefficient_α_eV_Å": 0}, "structure": {"cell": {"a": 6.574, "b": 9.115, "c": 7.3, "beta": 112.83}, "sites": [["Li", "4e", 0, 0.3121, 0.25], ["Ag", "4e", 0, 0.6597, 0.25], ["Ga", "4a", 0, 0, 0], ["F", "4e", 0, 0.9337, 0.25], ["F", "8f", 0.1, 0.1886, 0.1013], ["F", "8f", 0.207, 0.4386, 0.4228]], "relaxed_in": "r²SCAN", "starting_structure": "a calculated one from the Alexandria database"}, "ground_state": {"method": "r²SCAN", "program": "dft", "energy_above_hull_meV_per_atom": 7, "magnetic_order": "none"}, "notes_on_the_results": {"notes": ["Without the coupling, neither edge is a threefold level that lies clear of the other bands, so no split-off energy is given."]}, "run_times": {"this_property": ["r²SCAN+SOC single point with band energies (16 atoms, 48 k-points, with a search for the band edges over many further k-points): 13 s on 16 vCPUs (Intel Xeon)."]}}